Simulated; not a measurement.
{"formula": "CsPr2Ag3Te5", "space_group": "Cmcm", "property": "Bader charges", "method": {"name": "r²SCAN+rVV10, with Bader's analysis of the density", "program": "our DFT code", "known_error": "In our tests on ten compounds of lanthanides with 4f in the core, our DFT code's charge on the lanthanide was 0.03 to 0.08 e higher than VASP's, and no other element's differed by more."}, "notes": ["Sites are numbered by element in the order of the structure's list, and are given only where an element's atoms differ by 0.05 e or more.", "A Bader charge is not an oxidation state: in a salt it's usually smaller, and in an alloy it also counts how the atoms share the space.", "Our own script averages the atoms' charges, and gives any maximum of the density on a bond between two like atoms of a non-metal or metalloid to those atoms.", "The values leave out spin–orbit coupling.", "The remaining notes are on the crystal's structure and ground state.", "Pr is calculated as trivalent, with its 4f electrons held in the core, so their moment and levels are left out. Its PAW file is pslibrary's, regenerated with an added f projector that was set by agreement with VASP.", "r²SCAN+rVV10 puts Cu's and Ag's filled d levels too high, so such a compound's gap is typically 0.6 to 1.1 eV too narrow, and can close.", "With spin–orbit coupling a gap in r²SCAN+rVV10 is usually too narrow, so it needn't be nearer the real one than the gap without.", "The ground state's values with spin–orbit coupling are our DFT code's without it, plus the changes that VASP finds in r²SCAN, since our DFT code can't add it with our PAW files that hold 4f electrons in the core."], "caution": "The crystal's structure or ground state is in some doubt; see the notes after the results.", "values": {"mean_charges_e": {"Cs": 0.77, "Ag": 0.1, "Pr": 1.75, "Te": -0.91}, "charges_of_unlike_sites_e": {"Te1": -0.87, "Te2": -0.96, "Te3": -0.88}, "mean_basin_volumes_Å3": {"Cs": 37.0, "Ag": 23.3, "Pr": 21.8, "Te": 40.8}}, "structure": {"cell": {"a": 4.633, "b": 16.144, "c": 18.944}, "sites": [["Cs", "4c", 0, 0.0584, 0.25], ["Ag", "4c", 0, 0.3395, 0.25], ["Ag", "8f", 0, 0.4144, 0.5269], ["Pr", "8f", 0, 0.1909, 0.5934], ["Te", "4c", 0, 0.7442, 0.25], ["Te", "8f", 0, 0.17, 0.0732], ["Te", "8f", 0, 0.4419, 0.1212]], "relaxed_in": "r²SCAN+rVV10", "starting_structure": "a measured one from the Crystallography Open Database"}, "ground_state": {"method": "r²SCAN+rVV10", "program": "our DFT code", "energy_above_hull_meV_per_atom": 0, "magnetic_order_without_4f_moments": "none"}, "notes_on_the_results": {"notes": ["The remaining notes are on the crystal's structure and ground state.", "The ground state's band edges weren't searched for again with spin–orbit coupling, so its gap with that may be too wide."]}, "run_times": {"this_property": ["Our DFT code, r²SCAN+rVV10 single point with Bader charges (22 atoms, 54 k-points): 40 s on 16 vCPUs (AMD EPYC)."]}}